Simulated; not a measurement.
{"formula": "Ta2NbTe6", "space_group": "C2/m", "property": "electric field gradients and quadrupole couplings", "method": {"name": "r²SCAN+rVV10", "program": "dft", "known_error": "In our tests on 74 crystals, 83 quadrupole couplings of various elements lay typically 10% from the measured ones, and within 25% four times in five, though small ones can be far off."}, "notes": ["The gradients are for atoms at rest. Vzz is the tensor's principal value of largest size. A coupling is the size of eQVzz/h, for the isotope's tabulated quadrupole moment Q (Stone, IAEA, INDC(NDS)-0833, 2021). A site's number counts its element's sites in the structure's order.", "Spin–orbit coupling is left out, which can move the gradients at and beside Ta and Te. In our tests it moved some heavy elements' by next to nothing, and Bi's in Bi₂Se₃ by over half."], "caution": "Some of these results are doubtful; see the notes after them.", "structure": {"cell": {"a": 14.806, "b": 3.68, "c": 9.479, "beta": 111.16}, "sites": [["Ta", "4i", 0.3607, 0, 0.7092], ["Nb", "2a", 0, 0, 0], ["Te", "4i", 0.0059, 0, 0.3066], ["Te", "4i", 0.2953, 0, 0.3802], ["Te", "4i", 0.3515, 0, 0.9849]], "relaxed_in": "r²SCAN+rVV10", "starting_structure": "a calculated one, made by putting other elements into a structure from the Materials Project or the Crystallography Open Database and relaxing it with the learned potential PET-OMat"}, "values": {"sites": {"Ta": {"Vzz_1e21_V_per_m2": -13.7, "asymmetry": 0.94, "isotope": "181Ta", "quadrupole_coupling_size_MHz": 1050, "highest_NQR_line_MHz": 204}, "Nb": {"Vzz_1e21_V_per_m2": -5.35, "asymmetry": 0.83, "Vzz_axis": "towards a neighbouring Te", "isotope": "93Nb", "quadrupole_coupling_size_MHz": 41.4, "highest_NQR_line_MHz": 6.5}, "Te1": {"Vzz_1e21_V_per_m2": 11.8, "asymmetry": 0.98}, "Te2": {"Vzz_1e21_V_per_m2": 8.79, "asymmetry": 0.08}, "Te3": {"Vzz_1e21_V_per_m2": -17.7, "asymmetry": 0.11}}}, "ground_state": {"method": "r²SCAN+rVV10", "program": "dft", "energy_above_hull_meV_per_atom": 0, "magnetic_order": "none"}, "notes_on_the_results": {"notes": ["By Löwdin's projections, Nb's d orbitals hold 4.45 electrons, and dxy + dx²−y² − (dxz + dyz)/2 − dz² is −0.36, with z along the axis of Vzz. These counts move charge from anions to cations, so they compare only between sites with like neighbours, and to about 0.03 electron. A positive imbalance makes Vzz more positive, but uneven p orbitals, which aren't counted, often outweigh it.", "At Ta, Te1, Te2 and Te3, a coarser mesh of k-points may change the gradient by up to a quarter, or by 0.04 × 10²¹ V/m² where it is small.", "Where the asymmetry is near 1, Vzz's sign and axis say little."]}, "run_times": {"this_property": ["r²SCAN+rVV10 single point with electric field gradients, 2 runs (9 atoms): 28 s (875 k-points) and 40 s (1,620 k-points) on 16 vCPUs (AMD EPYC).", "r²SCAN+rVV10 single point (9 atoms, 441 k-points): 25 s on 16 vCPUs (AMD EPYC).", "Together these used 25 vCPU-minutes."]}}